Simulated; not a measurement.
{"formula": "Sc6PdPt5", "space_group": "Cmmm", "property": "relaxed structure and formation energy", "method": {"name": "r²SCAN", "program": "our DFT code", "known_error": "On alloys and other crystals with few anions or none in our tests, it missed measured formation enthalpies by 0.05 eV per atom and volumes by 1.5% on average. Its competing phases and elements may have used any of our builds. Put on one zero, their energies agreed within 0.13 meV per atom in nine of ten, but about one magnetic run in fifty ended in another state."}, "notes": ["A learned potential took the relaxation's first steps, and DFT finished it. No distortion of lower symmetry was looked for, except any that an order of spins or orbitals brings, so the crystal may be unstable against one.", "The values with spin–orbit coupling rest on a further run, with no atom moved. All the others leave it out. In our tests on six compounds, our DFT code and VASP differed by 0.01 eV per atom on average in the coupling's effect on the formation energy.", "The hull is built from a list of measured and predicted phases of these elements, in the same method. Most of those were relaxed by a learned potential and then loosely by DFT, which in a few left the potential's cell as it was.", "In our tests the cohesive energies of 22 transition metals missed by 0.4 eV per atom on average, and a compound carries its elements' errors in proportion.", "The states at the Fermi level are averaged over about 0.1 eV.", "A label such as Sc1 counts that element's sites, in the structure's order.", "The formation energy is relative to hcp Sc (ferromagnetic in r²SCAN, unlike the real metal; the moments lower that metal by about 40 meV per Sc atom), fcc Pd (ferromagnetic in r²SCAN, unlike the real metal; the moments lower that metal by about 10 meV per Pd atom) and fcc Pt.", "Our list of phases has no other structure of this formula, so none was compared."], "values": {"formation_energy_eV_per_atom": -1.249, "energy_above_hull_meV_per_atom": 8, "cohesive_energy_eV_per_atom": 5.97, "band_gap_eV": 0.0, "states_at_fermi_level_per_eV_per_atom": 0.55, "unenhanced_sommerfeld_coefficient_mJ_per_K2_per_mol_of_atoms": 1.29, "density_g_per_cm3": 10.55, "volume_Å3_per_atom": 17.73, "magnetic_order": "none", "formation_energy_with_spin_orbit_eV_per_atom": -1.228, "band_gap_with_spin_orbit_eV": 0.0, "states_at_fermi_level_with_spin_orbit_per_eV_per_atom": 0.54, "dimensions_of_bonding": 3, "is_polar": false, "nearest_neighbours_Å": {"Sc–Pt": 2.8, "Sc–Pd": 2.85}, "neighbours": {"Sc1": "6 Pt (2 at 2.80, 2 at 2.84 and 2 at 2.87 Å), 2 Pd at 2.85 Å and 6 Sc (1 at 3.26, 4 at 3.29 and 1 at 3.31 Å)", "Sc2": "7 Pt at 2.81 to 2.89 Å, 1 Pd at 2.85 Å and 6 Sc (2 at 3.27, 1 at 3.28 and 3 at 3.29 Å)", "Pd": "8 Sc at 2.85 Å and 6 Pt (4 at 3.24 and 2 at 3.29 Å)", "Pt1": "8 Sc (4 at 2.84 and 4 at 2.85 Å), 2 Pd at 3.29 Å and 4 Pt at 3.31 Å", "Pt2": "8 Sc (2 at 2.80, 4 at 2.84 and 2 at 2.89 Å), 2 Pd at 3.24 Å and 4 Pt (2 at 3.29 and 2 at 3.38 Å)", "Pt3": "8 Sc (2 at 2.81, 4 at 2.84 and 2 at 2.87 Å) and 6 Pt (2 at 3.23, 2 at 3.29 and 2 at 3.31 Å)"}, "lowest_mixture_of_other_formulas": [{"formula": "ScPt", "space_group": "Cmcm", "share_of_atoms": 0.667, "formation_energy_eV_per_atom": -1.32, "structure_is_from": "OQMD"}, {"formula": "Sc2PdPt", "space_group": "Fm-3m", "share_of_atoms": 0.333, "formation_energy_eV_per_atom": -1.134, "structure_is_from": "the Materials Project"}], "energy_above_that_mixture_meV_per_atom": 8}, "structure": {"cell": {"a": 4.643, "b": 13.952, "c": 6.57}, "sites": [["Sc", "4k", 0, 0, 0.2522], ["Sc", "8n", 0, 0.3327, 0.2499], ["Pd", "2b", 0.5, 0, 0], ["Pt", "2c", 0.5, 0, 0.5], ["Pt", "4i", 0, 0.1621, 0], ["Pt", "4j", 0, 0.1696, 0.5]], "relaxed_in": "r²SCAN", "before_relaxation": {"source": "a calculated one from the Alexandria database", "space_group": "Cmmm", "cell": {"a": 4.708, "b": 14.116, "c": 6.487}, "sites": [["Sc", "4k", 0, 0, 0.2518], ["Sc", "8n", 0, 0.3329, 0.2501], ["Pd", "2b", 0.5, 0, 0], ["Pt", "2c", 0.5, 0, 0.5], ["Pt", "4i", 0, 0.1636, 0], ["Pt", "4j", 0, 0.1686, 0.5]]}}, "notes_on_the_results": {"notes": ["The ScPt in the mixture lies 15 meV per atom below a measured form, which is in space group Pm-3m (COD 1523662).", "The relaxed crystal is itself among the listed phases, one from Alexandria.", "No lower state came from starting with parallel or opposed spins."]}, "run_times": {"relaxation_and_ground_state": ["The learned potential PET-MAD, first guess at the structure, which DFT may not use (12 atoms): 9 s on 4 vCPUs (AMD EPYC).", "Our DFT code, r²SCAN single point, 9 runs (12 atoms): from 14 s (160 k-points, light settings) to 31 s (144 k-points, spin-polarised, light settings) on 4 vCPUs (AMD EPYC), summing to 3.6 min.", "Our DFT code, r²SCAN single point, 4 runs: from 12 s (12 atoms, 432 k-points) to 20 s (12 atoms, 144 k-points, spin-polarised, light settings) on 16 vCPUs, summing to 64 s.", "Our DFT code, r²SCAN relaxation, 2 runs (12 atoms, 5 steps): 15 s (200 k-points) and 21 s (432 k-points) on 16 vCPUs (AMD EPYC).", "Our DFT code, r²SCAN single point with band energies (12 atoms, 192 k-points, bands at 188 k-points): 12 s on 16 vCPUs (AMD EPYC).", "Our DFT code, r²SCAN single point with density of states (12 atoms, 135 k-points, 1,080-point k-mesh for the density of states): 13 s on 16 vCPUs (AMD EPYC).", "Our DFT code, r²SCAN+SOC single point with density of states (12 atoms, 135 k-points, 1,080-point k-mesh for the density of states): 50 s on 16 vCPUs (AMD EPYC).", "Together these used 62 vCPU-minutes."]}}